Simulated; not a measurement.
{"formula": "Ba2CaNi3F12", "space_group": "R-3m", "property": "dielectric response", "method": {"name": "r²SCAN+U (U = 2.4 eV on Ni) finite displacements for the vibrations and the Born charges, by forces and Berry phases, and HSE06 perturbation theory for the electronic permittivity, at 0 K, in its magnetic order and averaged over that order's domains", "program": "dft", "known_error": "In our tests of this method on magnetic insulators in which HSE06 gave a value, most of them with a U, the electronic permittivity was typically 5% from the measured one (12 crystals, whose mean errors reached 10%), and the static one typically 7% (15, many measured at room temperature, whose mean errors reached 21%)."}, "notes": ["Perturbation theory here doesn't take r²SCAN with spin, so the electronic permittivity is HSE06's, on the same structure.", "The indices and the reflectance, at normal incidence, hold well below the gap and above the vibrations, and the polarisability is by Clausius and Mossotti's relation. A single permittivity is a mean over directions, and the single index and the reflectance follow from the mean electronic permittivity. The principal indices are listed lowest first, and the birefringence is their spread.", "Tensors have x along a and y in the plane of a and b, and a Born tensor is that of the atom at its site's listed position, with a row for each direction of the field. An element's sites are numbered in the structure's order.", "The listed frequencies are harmonic, at Γ and transverse, with each degenerate set given once, and a negative one is imaginary. Stability away from Γ wasn't calculated.", "The remaining notes are on the crystal's structure and ground state.", "In our tests on five chlorides and bromides, the gap in r²SCAN with a U was up to 1.5 eV too narrow. We have tested no fluoride, whose gap may be several eV too narrow.", "r²SCAN+U can choose the wrong magnetic order, or give one to a crystal that really has none."], "caution": "The crystal's structure or ground state is in some doubt; see the notes after the results.", "values": {"static_permittivity": null, "electronic_permittivity": 2.35, "ionic_permittivity": null, "refractive_index": 1.53, "principal_refractive_indices": [1.528, 1.528, 1.542], "birefringence": 0.014, "reflectance_below_the_gap": 0.044, "electronic_polarisability_Å3_per_formula_unit": 18.7, "static_permittivity_tensor": null, "electronic_permittivity_tensor": [[2.34, 0, 0], [0, 2.34, 0], [0, 0, 2.38]], "born_charges_e": [{"site": "Ba", "mean": 2.66, "tensor": [[2.61, 0, 0], [0, 2.61, 0], [0, 0, 2.77]]}, {"site": "Ca", "mean": 2.46, "tensor": [[2.53, 0, 0], [0, 2.53, 0], [0, 0, 2.31]]}, {"site": "Ni", "mean": 2.07, "tensor": [[2.21, 0, 0], [0, 1.84, -0.17], [0, -0.18, 2.15]]}, {"site": "F1", "mean": -1.13, "tensor": [[-1.15, -0.2, 0.06], [-0.2, -1.38, -0.04], [0.08, -0.04, -0.86]]}, {"site": "F2", "mean": -1.2, "tensor": [[-1.15, 0.2, -0.24], [0.2, -0.92, 0.14], [-0.21, 0.12, -1.52]]}], "infrared_active_frequencies_cm-1": [-55, 29, 114, 114, 160, 172, 195, 199, 213, 242, 261, 276, 348, 375, 391, 414, 498], "permittivity_that_each_adds": null, "other_optical_frequencies_cm-1": [22, 65, 95, 125, 148, 152, 174, 213, 236, 258, 287, 316, 354, 417, 420, 531, 541], "highest_polar_longitudinal_frequency_cm-1": 544}, "structure": {"cell": {"a": 7.212, "c": 16.777}, "sites": [["Ba", "6c", 0, 0, 0.3883], ["Ca", "3a", 0, 0, 0], ["Ni", "9d", 0.5, 0, 0.5], ["F", "18h", 0.1375, 0.8625, 0.1411], ["F", "18h", 0.1486, 0.8514, 0.7141]], "relaxed_in": "r²SCAN+U (U = 2.4 eV on Ni)", "starting_structure": "a calculated one from the Alexandria database"}, "ground_state": {"method": "r²SCAN+U", "program": "dft", "energy_above_hull_meV_per_atom": 92, "magnetic_order": "ferrimagnetic", "kind_of_order_is_decided_in_this_method": false}, "notes_on_the_results": {"notes": ["The static permittivity is too unsure to count as a result. A vibration at Γ is imaginary, at 55i cm⁻¹, so in r²SCAN+U the crystal would distort, unless zero-point motion or heat holds it. The ions' response holds only at a minimum. Moving the atoms along the vibration at 55i cm⁻¹ would lower the space group to R3m. From the electrons and the real vibrations alone, the static permittivity would be 54.7 in the plane of a and b and 7.37 along c, with a mean of 38.9. That leaves out a polar vibration that came out imaginary or at zero, so a real crystal's value may be far higher for a field along that vibration's dipole.", "The lowest optical vibration's kinetic energy is 60% Ca and 37% F, and the highest one's 100% F.", "By site, the lowest vibration's kinetic energy is 60% Ca and 32% F1.", "The structure's symmetry forbids piezoelectricity.", "For comparison, the crystal was relaxed again and calculated wholly in PBEsol, with a U of 6.2 eV on Ni. Its volume there is 0.7% smaller. Its gap on the k-mesh is then 5.01 eV. That gives a mean electronic permittivity of 2.57 and no firm static one, with the lowest vibration at 61i cm⁻¹. That relaxation, and any run in PBEsol with phonons or Berry phases, count in this record's times, but not in its values.", "The remaining notes are on the crystal's structure and ground state.", "The magnetic order is undecided, since the lowest states are too close to rank with confidence."]}, "run_times": {"this_property": ["r²SCAN+U finite-difference Γ-point phonons with their ground state (18 atoms, 50 k-points, spin-polarised): 6.8 min on 16 vCPUs (Intel Xeon).", "r²SCAN+U single point with Berry-phase polarisation, 32 runs (18 atoms, 4×4×4 k-mesh, spin-polarised): 11 to 57 s each on 16 vCPUs, summing to 16 min.", "HSE06 single point (18 atoms, 16 k-points, spin-polarised): 13 s on 16 vCPUs (AMD EPYC).", "HSE06 DFPT permittivity and Born charges with their ground state (18 atoms, 16 k-points, further k-points of its own for the field's response, spin-polarised): 6.1 min on 32 vCPUs (Intel Xeon).", "PBEsol+U single point (18 atoms, 50 k-points, spin-polarised): 22 s on 4 vCPUs (Intel Xeon).", "PBEsol+U single point (18 atoms, 150 k-points, spin-polarised): 14 s on 16 vCPUs (AMD EPYC).", "PBEsol+U relaxation (18 atoms, 50 k-points, spin-polarised, 6 steps): 11 s on 16 vCPUs (AMD EPYC).", "PBEsol+U single point with band energies, 2 runs (18 atoms, 150 k-points, spin-polarised): 17 s (bands at 42 k-points) and 24 s (bands at 79 k-points) on 16 vCPUs (AMD EPYC).", "PBEsol+U DFPT Γ-point phonons, permittivity and Born charges with their ground state (18 atoms, 48 k-points, further k-points of its own for the field's response, spin-polarised): 1.9 min on 16 vCPUs (Intel Xeon).", "Together these used 10 vCPU-hours."]}}